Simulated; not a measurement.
{"series": "elimination from an adsorbed fragment, as the crystal changes (reaction: SiCl₃* + H* → SiCl₂* + HCl(g); face: (001)-2×1; cover of the other sites: H; site: neighbouring atoms of two dimers in one row)", "what_changes": "the crystal", "about": "These values are gathered from the members' own records, and the series may have further members that aren't given here. A pair of members is compared in the methods that have both. The methods disagree on it if two put it in opposite orders, each by more than any stated margin, and it's otherwise too close to tell if one is within that margin. Signs are counted likewise. A percentage is null where the mean size is within the margin. Agreement between methods doesn't show that they're right.", "quantities": [{"quantity": "the reaction energy, in eV", "methods_and_checks": [{"for": ["Ge, at neighbouring atoms of two dimers in one row (Ge–SiCl₃ and Ge–H)"], "about": "Plane-wave PAW DFT on slabs in the DFT code, with no zero-point terms. A learned potential proposed the structures, r²SCAN+rVV10 converged them, and any other method is a single point on those. This sort of step hasn't been checked against measurements. Where 17 of our saddles' energies from the gas were set against experiments, mostly for small molecules on silicon and metals, r²SCAN+rVV10 was off by 0.38 eV on average (70% of their mean size), and too low in 16. On the same structures the error was 0.30 eV (55%) in rev-vdW-DF2, 0.28 eV (51%) in RPBE. RPBE has no dispersion term, so can put a state that dispersion binds, as it does a large adsorbed molecule, far too high. The methods' agreement is therefore also counted without it. A value “on a cluster” is a hybrid's on the slab, corrected to the named method on a cluster that is cut from it, and so isn't independent of that hybrid's."}, {"for": ["Si, at neighbouring atoms of two dimers in one row (Si–SiCl₃ and Si–H)"], "about": "Plane-wave PAW DFT on slabs in the DFT code, with no zero-point terms. A learned potential proposed the structures, r²SCAN+rVV10 converged them, and any other method is a single point on those. This sort of step hasn't been checked against measurements. Where 17 of our saddles' energies from the gas were set against experiments, mostly for small molecules on silicon and metals, r²SCAN+rVV10 was off by 0.38 eV on average (70% of their mean size), and too low in 16. On the same structures the error was 0.30 eV (55%) in rev-vdW-DF2, 0.28 eV (51%) in RPBE. RPBE has no dispersion term, so can put a state that dispersion binds, as it does a large adsorbed molecule, far too high. The methods' agreement is therefore also counted without it."}], "members": [{"member": "Ge, at neighbouring atoms of two dimers in one row (Ge–SiCl₃ and Ge–H)", "r²SCAN+rVV10": 1.92, "HSE06-D3(BJ)": 1.92, "rev-vdW-DF2": 1.63, "RPBE": 1.28, "ωB97M-V on a cluster": 2.08}, {"member": "Si, at neighbouring atoms of two dimers in one row (Si–SiCl₃ and Si–H)", "note": "Its own record lists a doubt. Its largest rise ends at a product far above its lowest.", "r²SCAN+rVV10": 2.11, "HSE06-D3(BJ)": 2.1, "rev-vdW-DF2": 1.94, "RPBE": 1.54}], "agreement": {"margin": 0.03, "all methods but RPBE and ωB97M-V on a cluster": {"on_each_member's_sign": {"agree": 2, "disagree": 0}, "on_each_pair's_order": {"agree": 1, "disagree": 0}}, "all methods": {"on_each_member's_sign": {"agree": 2, "disagree": 0}, "on_each_pair's_order": {"agree": 1, "disagree": 0}}, "HSE06-D3(BJ) against r²SCAN+rVV10": {"on_each_member's_sign": {"agree": 2, "disagree": 0}, "on_each_pair's_order": {"agree": 1, "disagree": 0}, "mean_difference": -0.005, "mean_absolute_difference_as_percent_of_the_mean_size": 0.2, "mean_absolute_difference_in_changes_between_members_as_percent_of_their_mean_size": 5.3}, "rev-vdW-DF2 against r²SCAN+rVV10": {"on_each_member's_sign": {"agree": 2, "disagree": 0}, "on_each_pair's_order": {"agree": 1, "disagree": 0}, "mean_difference": -0.23, "mean_absolute_difference_as_percent_of_the_mean_size": 11.4, "mean_absolute_difference_in_changes_between_members_as_percent_of_their_mean_size": 63.2}, "RPBE against r²SCAN+rVV10": {"on_each_member's_sign": {"agree": 2, "disagree": 0}, "on_each_pair's_order": {"agree": 1, "disagree": 0}, "mean_difference": -0.605, "mean_absolute_difference_as_percent_of_the_mean_size": 30.0, "mean_absolute_difference_in_changes_between_members_as_percent_of_their_mean_size": 36.8}}}]}